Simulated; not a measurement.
{"formula": "Sr2YCu3O6", "space_group": "P4/mmm", "property": "magnetic ground state among collinear orders", "method": {"name": "r²SCAN", "program": "dft", "known_error": "On insulators without a U in our tests, it told rightly whether a magnet has a net moment or is an antiferromagnet in 124 of 135, missed measured ordered moments by 0.4 μB on average, and gave an order to 9 of 22 that really have none. Its competing phases and elements may have used any of our builds. Put on one zero, their energies agreed within 0.13 meV per atom in nine of ten, but about one magnetic run in fifty ended in another state."}, "notes": ["The moments are spins alone, and a site's is that within a sphere whose radius is about 0.4 of its atom's shortest bond.", "A label such as Cu2 counts that element's sites, in the structure's order.", "r²SCAN binds monovalent Cu in oxides too weakly against divalent Cu and the metal, by about 0.1 eV for each Cu atom in our test against measurement. So it makes Cu₂O unstable against CuO and Cu, though the real one is stable."], "caution": "Some of these results are doubtful; see the notes after them.", "structure": {"cell": {"a": 3.785, "c": 11.498}, "sites": [["Sr", "2g", 0, 0, 0.3021], ["Y", "1a", 0, 0, 0], ["Cu", "1d", 0.5, 0.5, 0.5], ["Cu", "2h", 0.5, 0.5, 0.1431], ["O", "2h", 0.5, 0.5, 0.3438], ["O", "4i", 0, 0.5, 0.1266]], "relaxed_in": "r²SCAN", "starting_structure": "a calculated one from the Alexandria database"}, "values": {"magnetic_order": "antiferromagnetic", "kind_of_order_is_decided_in_this_method": true, "net_moment_μB_per_formula_unit": 0.0, "site_moments_μB": {"Cu2": [0.5, -0.5]}, "list_of_orders": [{"order": "the ground state's order (spins opposed in all of the Cu2–Cu2 pairs at 3.30 Å, all at 3.78 Å and all at 8.22 Å)", "energy_meV_per_magnetic_atom": -62}, {"order": "spins opposed in all of the Cu2–Cu2 pairs at 3.30 Å, all at 3.78 Å and none at 8.22 Å", "energy_meV_per_magnetic_atom": -62}, {"order": "spins opposed in none of the Cu2–Cu2 pairs at 3.30 Å, all at 3.78 Å and all at 8.22 Å", "energy_meV_per_magnetic_atom": -54}, {"order": "spins opposed in none of the Cu2–Cu2 pairs at 3.30 Å, all at 3.78 Å and none at 8.22 Å", "energy_meV_per_magnetic_atom": -54}, {"order": "no moments", "energy_meV_per_magnetic_atom": 0}]}, "ground_state": {"method": "r²SCAN", "program": "dft", "energy_above_hull_meV_per_atom": 31}, "notes_on_the_results": {"notes": ["By their coarse meshes of k-points, the list's energies can be several meV off.", "Spins are opposed in all of the Cu2–Cu2 pairs at 3.29 Å and in all at 3.78 Å. The spins form (112) layers 1.0 to 1.4 Å apart, two up and two down. The pairs that O bridges at over 140° are Cu–O–Cu at 3.78 Å (169°), all opposed.", "This is the lowest state found from 12 collinear starts. The list's distances and energies, per magnetic atom, are from rougher runs with fewer k-points, on the structure relaxed from parallel spins. With the two compared states relaxed and with the full k-points, this state lies 65 meV per magnetic atom below the state without moments. In the list, the state at 0 is a metal. The atoms that count as magnetic here are 2/3 of the Cu.", "Without a U, the gap in r²SCAN of a compound with moments on an open d shell can be several times too narrow."]}}